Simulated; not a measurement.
{"formula": "PdAs3", "space_group": "Im-3", "property": "plasma frequency and Fermi velocity", "method": {"name": "r²SCAN", "program": "The DFT code and BoltzTraP2 26.3.1", "known_error": "In our tests on 28 metals, its plasma frequencies missed the measured ones by 13% in the median and were mostly too high, most of all in the magnets Fe and FeSn, at 1.7 and 2.6 times the measured."}, "notes": ["BoltzTraP2 interpolated the bands from 98 irreducible k-points. The sums over the Fermi surface are at 300 K, without spin–orbit coupling. The plasma frequency is Drude's, unscreened. All electrons are taken to have one mean free path λ, which isn't calculated. Correlations that make electrons heavier are left out."], "structure": {"cell": {"a": 8.695}, "sites": [["Pd", "8c", 0.25, 0.25, 0.25], ["As", "24g", 0, 0.1436, 0.3558]], "relaxed_in": "r²SCAN", "starting_structure": "a calculated one, made by putting other elements into a structure from the Materials Project or the Crystallography Open Database and relaxing it with the learned potential PET-OMat"}, "values": {"plasma_frequency_eV": 3.18, "rms_fermi_velocity_1e5_m_per_s": 3.72, "resistivity_times_mean_free_path_1e-16_ohm_m2": 19.9}, "ground_state": {"method": "r²SCAN", "program": "dft", "energy_above_hull_meV_per_atom": 49, "magnetic_order": "none"}, "notes_on_the_results": {"notes": ["On their own k-mesh, these sums have 0.57 states per eV and atom at the Fermi level."]}, "run_times": {"this_property": ["r²SCAN single point with band energies (16 atoms, 6×6×6 k-mesh, bands at 18 k-points): 27 s on 4 vCPUs (Intel Xeon).", "r²SCAN single point with band energies, 4 runs (16 atoms, 6×6×6 k-mesh): from 6 s (bands at 45 k-points) to 50 s (bands at 320 k-points) on 16 vCPUs, summing to 1.9 min.", "BoltzTraP2, band interpolation and Boltzmann transport, 3 runs (16 atoms, 6 bands): from 3 s (18 irreducible k-points) to 5 s (98 irreducible k-points) on 4 vCPUs (AMD EPYC), summing to 11 s.", "Together these used 34 vCPU-minutes."]}}